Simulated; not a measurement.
{"formula": "B6C", "space_group": "R-3m", "property": "vacancy", "of": {"defect": "C vacancy", "charge": 0}, "method": {"name": "r²SCAN supercell, relaxed in a fixed cell", "program": "dft", "known_error": "In 25 pure metals the vacancy's energy was 0.3 eV from the measured one on average and up to 1.1 eV off; no alloy or metallic compound was checked, and of magnetic compounds only two oxides, whose O vacancies were 0.3 and 0.9 eV too high."}, "notes": ["It is in a supercell of 98 atoms that repeats every 9.4 Å.", "Its cell was run without spin, so no moment was looked for.", "In the compound the chemical potential of C is at most its element's, and wherever it is lower, the vacancy costs less by as much."], "values": {"formation_energy_with_its_atom_put_in_its_element_eV": 1.59, "the_same_with_no_atom_moved_eV": 1.82, "element_as": "graphite (space group P6_3/mmc)", "change_of_net_moment_muB": null}, "structure": {"cell": {"a": 5.541, "c": 12.218}, "sites": [["B", "18h", 0.1125, 0.8875, 0.3886], ["B", "18h", 0.1601, 0.8399, 0.1409], ["C", "6c", 0, 0, 0.1307]], "relaxed_in": "r²SCAN", "starting_structure": "a calculated one from the Open Quantum Materials Database"}, "ground_state": {"method": "r²SCAN", "program": "dft", "energy_above_hull_meV_per_atom": 54, "magnetic_order": "none"}, "notes_on_the_results": {"notes": ["Relaxing moves the nearest atoms: 3 B by 0.09 Å inwards.", "A learned potential (PET-OMat) gave DFT its first guess, and found no other low minimum by pushing the atoms around this vacancy."]}, "run_times": {"this_property": ["The learned potential PET-OMat, relaxations of a supercell with a vacancy (97 atoms, 1 defect position): 81 s on 16 vCPUs (Intel Xeon).", "r²SCAN relaxation in a fixed cell, 2 runs (3×3×3 k-mesh, 4 steps): 11 s (97 atoms) and 39 s (98 atoms) on 16 vCPUs.", "r²SCAN single point, 2 runs (14 atoms): 16 s (189 k-points) and 1.7 min (1,232 k-points) on 4 vCPUs (Intel Xeon 6975P-C).", "r²SCAN single point, 2 runs (97 atoms): 20 s (3×3×3 k-mesh) and 33 s (176 k-points) on 16 vCPUs.", "Together these used 57 vCPU-minutes.", "Its runs, timed or not, include those on the perfect crystal, but not any shared ones behind its element's energy."]}}